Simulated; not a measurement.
{"formula": "Pd4Ag4Au", "space_group": "I4/mmm", "property": "plasma frequency and Fermi velocity", "method": {"name": "r²SCAN", "program": "The DFT code and BoltzTraP2 26.3.1", "known_error": "In our tests on 28 metals, its plasma frequencies missed the measured ones by 13% in the median and were mostly too high, most of all in the magnets Fe and FeSn, at 1.7 and 2.6 times the measured."}, "notes": ["BoltzTraP2 interpolated the bands from 150 irreducible k-points. The sums over the Fermi surface are at 300 K, without spin–orbit coupling. The plasma frequency is Drude's, unscreened. All electrons are taken to have one mean free path λ, which isn't calculated. Correlations that make electrons heavier are left out."], "structure": {"cell": {"a": 8.462, "c": 4.063}, "sites": [["Pd", "8i", 0.3375, 0, 0], ["Ag", "8h", 0.3316, 0.3316, 0], ["Au", "2a", 0, 0, 0]], "relaxed_in": "r²SCAN", "starting_structure": "a calculated one from the Alexandria database"}, "values": {"plasma_frequency_eV": 5.61, "rms_fermi_velocity_1e5_m_per_s": 7.73, "resistivity_times_mean_free_path_1e-16_ohm_m2": 12.7, "lowest_plasma_frequency_eV": 5.45, "highest_plasma_frequency_eV": 5.7, "resistivity_times_mean_free_path_along_best_axis_1e-16_ohm_m2": 12.5, "resistivity_times_mean_free_path_along_worst_axis_1e-16_ohm_m2": 13.1}, "ground_state": {"method": "r²SCAN", "program": "dft", "energy_above_hull_meV_per_atom": 9, "magnetic_order": "none"}, "notes_on_the_results": {"notes": ["The plasma frequency is 5.70 eV in the ab plane and 5.45 along c, with a root mean square of 5.61. On their own k-mesh, these sums have 0.33 states per eV and atom at the Fermi level.", "The resistivity times λ is 12.5 × 10⁻¹⁶ Ω m² in the ab plane and 13.1 along c, with a harmonic mean of 12.7."]}, "run_times": {"this_property": ["r²SCAN single point with band energies (9 atoms, 320 k-points, bands at 78 k-points): 21 s on 4 vCPUs (AMD EPYC).", "r²SCAN single point with band energies, 2 runs (9 atoms, 320 k-points): 7 s (bands at 150 k-points) and 19 s (bands at 320 k-points) on 16 vCPUs (AMD EPYC).", "BoltzTraP2, band interpolation and Boltzmann transport, 2 runs (9 atoms, 6 bands): 19 s (78 irreducible k-points) and 19 s (150 irreducible k-points) on 4 vCPUs (AMD EPYC).", "Together these used 11 vCPU-minutes."]}}